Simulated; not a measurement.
{"material": "amorphous Si₈₄Ba₆B₅La₅ oxynitride with 22% N", "nominal_atomic_percent": {"B": 1.85, "Ba": 2.22, "La": 1.85, "N": 13.86, "O": 49.14, "Si": 31.08}, "how_its_cells_were_made": "The learned potential PET-MAD-S 1.6 cooled 6 melts of about 99 atoms (starting temperature 4300 to 4500 K) at 120 K/ps, with its pressure corrected to DFT's, to 45% of their starting temperature, and then to 300 K in a few ps. VASP, in r²SCAN+rVV10 without spin, then relaxed each glass's atoms and volume at 0 K. Springs kept the hot anions from pairing. So fast a quench leaves more disorder than a real glass has, and the composition may really crystallise or unmix.", "cell": "Number 2 of 6. One cell's values scatter about the glass's.", "atoms_in_the_cell": {"B": 2, "Ba": 2, "La": 2, "N": 14, "O": 49, "Si": 31}, "structure": {"method": "A learned potential's quench, last relaxed in r²SCAN+rVV10 by our DFT code.", "cubic_cell_side_angstrom": 11.186, "positions_angstrom": {"B": [[4.0, 5.54, 11.14], [8.87, 9.9, 4.99]], "Ba": [[1.99, 9.93, 9.69], [8.3, 5.27, 0.43]], "La": [[7.35, 7.41, 3.47], [11.19, 2.68, 3.55]], "N": [[4.23, 2.33, 6.74], [0.12, 0.17, 3.22], [0.52, 1.62, 1.05], [2.15, 3.27, 4.71], [5.97, 3.29, 2.2], [8.01, 10.86, 4.64], [10.24, 6.89, 6.88], [1.55, 8.69, 7.06], [5.36, 5.87, 2.93], [3.44, 1.98, 1.66], [5.94, 1.89, 0.23], [9.44, 5.16, 8.96], [6.09, 4.56, 6.78], [0.96, 3.9, 8.8]], "O": [[3.23, 10.5, 2.61], [6.31, 8.37, 10.0], [9.62, 1.98, 4.83], [7.3, 0.9, 9.4], [7.53, 10.26, 0.17], [1.4, 6.44, 8.54], [3.45, 10.71, 7.26], [0.08, 1.43, 9.59], [4.78, 3.68, 4.54], [7.22, 4.64, 4.31], [1.6, 4.0, 1.27], [0.36, 5.21, 4.24], [10.25, 9.71, 5.12], [1.39, 10.91, 5.56], [8.81, 4.31, 6.38], [4.61, 0.84, 9.08], [5.39, 6.91, 5.37], [1.35, 9.02, 3.74], [2.38, 2.33, 10.46], [2.79, 6.11, 0.25], [0.22, 5.65, 10.81], [7.75, 6.59, 6.86], [5.01, 6.17, 10.51], [7.19, 2.27, 5.39], [8.27, 8.58, 5.36], [9.5, 6.82, 3.2], [1.56, 5.19, 6.47], [5.4, 6.94, 8.04], [10.06, 4.46, 2.26], [0.74, 6.4, 2.01], [9.16, 1.16, 0.13], [3.91, 8.0, 3.17], [3.81, 1.2, 4.32], [7.97, 1.62, 2.77], [9.48, 10.51, 9.59], [10.24, 3.45, 10.75], [0.49, 10.05, 0.61], [3.58, 4.61, 8.12], [5.58, 0.54, 2.5], [2.16, 1.44, 8.09], [8.83, 8.11, 10.48], [3.7, 8.33, 9.61], [11.02, 8.37, 9.03], [5.7, 3.1, 8.97], [8.65, 8.86, 7.91], [4.18, 4.2, 0.23], [7.23, 7.77, 1.26], [3.49, 9.44, 5.14], [2.95, 5.98, 4.47]], "Si": [[2.03, 2.49, 0.85], [2.42, 9.84, 6.3], [0.41, 11.17, 1.65], [2.96, 9.22, 3.64], [5.79, 4.36, 3.48], [5.01, 7.52, 9.53], [3.7, 1.03, 7.72], [0.42, 10.24, 4.42], [3.98, 0.74, 2.79], [5.89, 1.65, 9.73], [6.03, 6.27, 6.75], [4.89, 3.66, 7.65], [8.22, 1.3, 4.45], [4.78, 2.95, 1.01], [7.36, 3.84, 5.75], [3.65, 2.63, 5.07], [1.35, 5.56, 0.78], [10.55, 1.9, 10.98], [8.86, 7.88, 6.68], [1.39, 2.31, 9.16], [10.82, 4.61, 9.69], [1.83, 4.9, 4.92], [8.32, 0.11, 10.38], [9.54, 8.93, 9.27], [0.55, 7.59, 7.71], [7.41, 8.64, 11.13], [10.7, 5.79, 2.94], [6.59, 1.69, 1.95], [4.33, 6.64, 3.98], [9.26, 5.51, 7.37], [1.99, 5.03, 7.99]]}}, "density": {"method": "The volume that VASP's r²SCAN+rVV10 gave after the learned potential's quench.", "known_error": "It was 4% from the measured density (root mean square) in 45 oxide glasses and dense films.", "g_per_cm3": 2.88}, "thermal_conductivity": {"method": "Calculated by the harmonic theory of Allen and Feldman, in r²SCAN+rVV10 without spin, by our plane-wave PAW DFT code. That relaxed the cell's atoms again at its volume, to 0.003 eV/Å, and found its force constants by perturbation theory, at 500 eV and Γ. They were interpolated to 4×4×4 wavevectors, with the long-ranged forces of the Born charges. A mode's diffusivity sums its couplings to the others by the heat flux, and we gave that sum's delta function a Gaussian's standard deviation of 1.5 meV, which is four spacings of the lower half of the modes. The modes have Bose–Einstein statistics, and the structure is frozen at every temperature. Anharmonicity, the long free paths of sound waves, any electrons' heat and a film's interfaces are left out.", "known_error": "It usually reads low, and it failed its check on films. For about 55 bulk oxide glasses at room temperature, it gave a median 0.8 of the measured value, and 0.65 to 1.1 for eight in ten. About a quarter of those were measured as diffusivities, which we multiplied by our own heat capacities. For 19 oxide and nitride films the median was 0.8 too, but that range was 0.5 to 1.6, and it predicted the changes between one laboratory's films no better than assuming none. In–Zn and In–Ga–Zn oxides read 0.45 to 0.75, and no oxide of Hf or Zr could be checked. Other temperatures are nearly unchecked, and the cold values can be much lower still, as Si₃N₄'s was at 100 K.", "at_300_k_w_per_m_k": 0.735, "along_x_y_and_z_at_300_k_w_per_m_k": [0.727, 0.734, 0.743], "by_temperature_w_per_m_k": {"100 K": 0.347, "150 K": 0.493, "200 K": 0.598, "250 K": 0.676, "300 K": 0.735, "400 K": 0.817, "500 K": 0.869, "600 K": 0.903}}, "dielectric_response": {"method": "Perturbation theory in r²SCAN+rVV10 by our DFT code, on a shifted 2×2×2 mesh, with the ions' part from the harmonic modes at Γ. One soft mode can dominate that part in a cell.", "known_error": "These weren't themselves checked against measurements. In 356 oxide cells both constants were a median 2% above those of a method in VASP, whose static constant erred by about 25% against measured oxides. That one was 1.6 to 1.8 times too high for five of nine films with much La or Zr, and only 0.4 to 0.6 of the four highest measured constants, those of Nb₂O₅, SrTa₂O₆, LaLuO₃ and a bismuth borate.", "electronic_dielectric_constant": 2.7, "static_dielectric_constant": 6.58, "mean_born_charges_e": {"B": 2.25, "Ba": 2.66, "La": 3.75, "N": -2.07, "O": -1.78, "Si": 3.18}}, "run_times": ["r²SCAN+rVV10 relaxation, perturbation theory with a field and Allen–Feldman sums in our DFT code (100 atoms): 449 s on 16 vCPUs (AMD EPYC)."]}